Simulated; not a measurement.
{"material": "amorphous Zr₀.₉Al₀.₁O₁.₁₉N₀.₅₁ on GaN", "family": "amorphous insulators on GaN and silicon carbide", "design": {"channel": "GaN", "host": "Zr", "guest": "Al", "share": 0.1, "nitrogen": 0.3}, "what": "one cell of amorphous Zr₀.₉Al₀.₁O₁.₁₉N₀.₅₁", "formula": "Al4Zr35N20O46", "method": "Quenched from the melt with the learned potential PET-MAD, which also gave the vibrations, and relaxed with its cell in r²SCAN (our DFT code). The gap with vibrations is from one snapshot, so its difference from the gap at rest is noisy. A gap is at Γ. It passes over one filled level for every 20 anions, and up to as many empty ones that are spread over fewer than ten atoms. The optical permittivity is from r²SCAN in VASP.", "check_against_measurements": {"summary": "Barriers for holes were compared with 18 photoemission values from three groups, mostly of simple oxides on GaN. A change of insulator within one group's values was 0.63 eV off, against 1.03 eV for predicting no change, but among the metal oxides alone it was hardly better than predicting no change. Barriers for electrons failed the same check (1.6 eV off, no better than no change), and oxynitrides, the interface's own dipole and the other properties are unchecked.", "properties": {"barrier for holes": {"bar": "missed, with an error in a change of 0.63 eV, where 0.5 was allowed and predicting no change gives 1.03", "least_change_taken_as_resolved": "0.65 eV"}}, "failed": {"barrier for electrons": "an error in a change of 1.63 eV, against a bar of 0.50 and 1.60 for predicting no change"}}, "known_limit": "Against 12 measured cases on GaN and SiC, ten of this method's conduction edges were within about 0.8 eV, as often high as low. MgO's was about 3 eV too low, and that of an oxide of Al and Ti 1.5 eV too high. So a change in the barrier for electrons between insulators was no better than predicting none.", "caveats": ["By our own rule, a cell is partly crystallised if its cations' strongest Bragg peak is over half a perfect crystal's. Glassy ones have 0.15 to 0.4 of it, and some lie between.", "The hybrid's gaps of these glasses can miss those of real films by about 2 eV either way. Silica's is 9.9 eV against a measured 8.9 (Afanas'ev and Stesmans, 2000), and MgO's barriers on GaN are 2.3 eV for holes and 0.1 for electrons, against a measured 1.2 and 2.8 (Supardan and colleagues, 2019)."], "quench_ps": 13.8, "partly_crystallised": false, "density_g_cm3": 5.037, "optical_permittivity_zz": 5.277, "gap_ev": {"r2scan": 3.104, "hse06": 3.928, "dielectric_dependent_pbe0": 4.191, "dielectric_dependent_pbe0_with_vibrations": 4.144}, "cations": {"Al": {"anions_around": 4.5, "median_bond_angstrom": 1.817}, "Zr": {"anions_around": 6.229, "median_bond_angstrom": 2.155}}, "largest_force_left_ev_angstrom": 0.038, "structure_from_learned_potential": {"lattice_angstrom": [[11.231, 0.0, 0.0], [0.0, 11.231, 0.0], [0.0, 0.0, 11.231]], "sites_fractional": [["Zr", 0.1457, 0.9948, 0.0691], ["O", 0.661, 0.7348, 0.3692], ["O", 0.4253, 0.3067, 0.1596], ["Zr", 0.9129, 0.1719, 0.2622], ["Zr", 0.1373, 0.7367, 0.9239], ["O", 0.7994, 0.0573, 0.3287], ["N", 0.4797, 0.7628, 0.2211], ["Zr", 0.8874, 0.2398, 0.7126], ["N", 0.2998, 0.1934, 0.4784], ["O", 0.8831, 0.1198, 0.8586], ["O", 0.681, 0.4955, 0.1905], ["O", 0.6571, 0.7761, 0.0333], ["N", 0.4675, 0.5743, 0.9937], ["N", 0.0536, 0.5835, 0.8355], ["Zr", 0.6164, 0.042, 0.351], ["Al", 0.6233, 0.9418, 0.6462], ["Zr", 0.3408, 0.5423, 0.8433], ["O", 0.4835, 0.9679, 0.0213], ["Zr", 0.8607, 0.7365, 0.3805], ["Zr", 0.9276, 0.4529, 0.4914], ["N", 0.3408, 0.9213, 0.6953], ["Zr", 0.4198, 0.2648, 0.3463], ["Zr", 0.4609, 0.161, 0.0447], ["Zr", 0.3922, 0.0414, 0.5414], ["O", 0.0289, 0.3575, 0.1066], ["O", 0.6862, 0.9774, 0.5063], ["O", 0.032, 0.8039, 0.7569], ["Zr", 0.535, 0.4358, 0.0937], ["N", 0.7385, 0.9376, 0.7564], ["N", 0.9433, 0.3574, 0.8602], ["N", 0.2943, 0.7208, 0.8183], ["O", 0.6175, 0.118, 0.9411], ["Zr", 0.8672, 0.0253, 0.5047], ["Zr", 0.8811, 0.5207, 0.7842], ["N", 0.8181, 0.2632, 0.1299], ["Zr", 0.8486, 0.7312, 0.0274], ["O", 0.1206, 0.1625, 0.9491], ["N", 0.2801, 0.5261, 0.6582], ["N", 0.7687, 0.6207, 0.8853], ["Zr", 0.1188, 0.1621, 0.5424], ["Al", 0.2337, 0.2212, 0.8586], ["O", 0.7307, 0.486, 0.4596], ["Al", 0.5194, 0.7894, 0.4297], ["Zr", 0.1648, 0.9027, 0.6721], ["Zr", 0.9444, 0.2214, 0.9947], ["Zr", 0.9069, 0.949, 0.795], ["O", 0.0104, 0.1086, 0.4095], ["Zr", 0.6602, 0.3252, 0.5526], ["N", 0.2108, 0.7495, 0.5563], ["N", 0.017, 0.8005, 0.3185], ["Zr", 0.5445, 0.2146, 0.7891], ["Zr", 0.2761, 0.5798, 0.4396], ["Zr", 0.1733, 0.844, 0.3804], ["Zr", 0.8605, 0.4311, 0.1896], ["O", 0.8005, 0.7502, 0.2011], ["O", 0.8396, 0.9054, 0.9643], ["O", 0.2249, 0.9427, 0.2407], ["O", 0.9364, 0.5683, 0.0844], ["O", 0.2449, 0.3797, 0.8942], ["N", 0.1927, 0.5948, 0.0432], ["O", 0.5236, 0.3204, 0.9516], ["O", 0.4943, 0.6034, 0.753], ["O", 0.5431, 0.8184, 0.5908], ["N", 0.0321, 0.7968, 0.0634], ["O", 0.7933, 0.2, 0.5354], ["N", 0.9961, 0.057, 0.6536], ["O", 0.706, 0.2412, 0.7355], ["O", 0.014, 0.3087, 0.5791], ["Zr", 0.1094, 0.6226, 0.6544], ["N", 0.4498, 0.9369, 0.3982], ["O", 0.5362, 0.1683, 0.4576], ["Zr", 0.355, 0.6564, 0.1413], ["O", 0.197, 0.9862, 0.5128], ["O", 0.5335, 0.8353, 0.8416], ["O", 0.8151, 0.407, 0.6472], ["O", 0.1013, 0.5245, 0.4944], ["O", 0.1741, 0.9353, 0.8875], ["O", 0.0035, 0.088, 0.1315], ["O", 0.2197, 0.2257, 0.701], ["O", 0.3743, 0.1447, 0.8748], ["O", 0.48, 0.1127, 0.2339], ["O", 0.3252, 0.4094, 0.4249], ["O", 0.445, 0.5208, 0.2336], ["Zr", 0.0922, 0.4563, 0.971], ["Zr", 0.6607, 0.9459, 0.9341], ["O", 0.3006, 0.0766, 0.0829], ["N", 0.2286, 0.6785, 0.2899], ["O", 0.5572, 0.3722, 0.3946], ["N", 0.4955, 0.3346, 0.6559], ["Zr", 0.5932, 0.6673, 0.8902], ["O", 0.6279, 0.944, 0.2032], ["Zr", 0.3934, 0.7283, 0.6508], ["Zr", 0.4087, 0.9329, 0.196], ["Zr", 0.3257, 0.3501, 0.6044], ["Al", 0.642, 0.7893, 0.1978], ["N", 0.4502, 0.6423, 0.4696], ["O", 0.9176, 0.3406, 0.3392], ["O", 0.8881, 0.8496, 0.5156], ["O", 0.5254, 0.0646, 0.6765], ["Zr", 0.0633, 0.6666, 0.1934], ["O", 0.3029, 0.8235, 0.0482], ["O", 0.9293, 0.5971, 0.6181], ["Zr", 0.3635, 0.9091, 0.8861], ["Zr", 0.5807, 0.5493, 0.3614], ["O", 0.9261, 0.5724, 0.3292]]}, "structure_after_r2scan": {"lattice_angstrom": [[11.206, 0.217, -0.022], [0.217, 11.502, -0.316], [-0.022, -0.316, 11.056]], "sites_fractional": [["Zr", 0.1375, 0.9633, 0.0932], ["O", 0.6599, 0.7244, 0.3747], ["O", 0.4292, 0.3051, 0.1676], ["Zr", 0.9073, 0.1727, 0.2561], ["Zr", 0.1356, 0.7262, 0.919], ["O", 0.7953, 0.063, 0.3183], ["N", 0.4773, 0.765, 0.232], ["Zr", 0.8931, 0.2402, 0.7079], ["N", 0.3128, 0.1836, 0.478], ["O", 0.8991, 0.1259, 0.8584], ["O", 0.6768, 0.4874, 0.1955], ["O", 0.6561, 0.7743, 0.0397], ["N", 0.4741, 0.5694, 0.9918], ["N", 0.06, 0.5767, 0.8251], ["Zr", 0.6146, 0.0437, 0.353], ["Al", 0.6262, 0.9443, 0.6385], ["Zr", 0.3509, 0.5478, 0.8289], ["O", 0.4813, 0.9653, 0.0272], ["Zr", 0.8596, 0.7361, 0.3879], ["Zr", 0.929, 0.4487, 0.4905], ["N", 0.3314, 0.9229, 0.7077], ["Zr", 0.4219, 0.2694, 0.3529], ["Zr", 0.4516, 0.1544, 0.0499], ["Zr", 0.3803, 0.0305, 0.5552], ["O", 0.0259, 0.3891, 0.1008], ["O", 0.6926, 0.9804, 0.5025], ["O", 0.0277, 0.8046, 0.7558], ["Zr", 0.5324, 0.432, 0.0945], ["N", 0.7295, 0.9446, 0.7626], ["N", 0.9429, 0.3643, 0.8565], ["N", 0.2947, 0.7222, 0.8204], ["O", 0.6116, 0.1108, 0.9523], ["Zr", 0.8734, 0.0277, 0.4948], ["Zr", 0.8837, 0.5224, 0.7814], ["N", 0.8264, 0.2699, 0.1243], ["Zr", 0.8471, 0.7374, 0.0337], ["O", 0.1395, 0.2468, 0.9513], ["N", 0.2872, 0.5346, 0.6404], ["N", 0.7727, 0.6305, 0.8841], ["Zr", 0.1229, 0.1565, 0.5288], ["Al", 0.2498, 0.2287, 0.8447], ["O", 0.7308, 0.4633, 0.4531], ["Al", 0.5128, 0.7901, 0.4216], ["Zr", 0.1558, 0.906, 0.6756], ["Zr", 0.9571, 0.2353, 0.9934], ["Zr", 0.8997, 0.9522, 0.7979], ["O", 0.0135, 0.0991, 0.3949], ["Zr", 0.6568, 0.3267, 0.5567], ["N", 0.205, 0.7541, 0.5614], ["N", 0.0186, 0.7837, 0.3213], ["Zr", 0.5516, 0.2103, 0.7945], ["Zr", 0.2865, 0.5632, 0.4371], ["Zr", 0.1741, 0.8255, 0.3851], ["Zr", 0.8663, 0.437, 0.1925], ["O", 0.8, 0.7683, 0.2126], ["O", 0.8373, 0.9067, 0.9656], ["O", 0.2233, 0.9357, 0.2551], ["O", 0.9183, 0.5838, 0.0952], ["O", 0.267, 0.3856, 0.8366], ["N", 0.197, 0.5858, 0.0324], ["O", 0.5173, 0.3107, 0.9564], ["O", 0.501, 0.6068, 0.7444], ["O", 0.5402, 0.8266, 0.5883], ["N", 0.0358, 0.7906, 0.0697], ["O", 0.8028, 0.1979, 0.5375], ["N", 0.996, 0.0589, 0.6463], ["O", 0.7077, 0.2489, 0.7373], ["O", 0.0243, 0.3065, 0.5761], ["Zr", 0.1044, 0.628, 0.6438], ["N", 0.4557, 0.9448, 0.4039], ["O", 0.5812, 0.2064, 0.4283], ["Zr", 0.3571, 0.6572, 0.1423], ["O", 0.1983, 0.9816, 0.5151], ["O", 0.5268, 0.8295, 0.8472], ["O", 0.8191, 0.406, 0.6456], ["O", 0.0994, 0.5277, 0.4864], ["O", 0.1591, 0.93, 0.9013], ["O", 0.0156, 0.0982, 0.1192], ["O", 0.2242, 0.2011, 0.6912], ["O", 0.3757, 0.1412, 0.8773], ["O", 0.4654, 0.109, 0.2389], ["O", 0.2946, 0.3906, 0.4224], ["O", 0.4426, 0.5219, 0.2382], ["Zr", 0.108, 0.4394, 0.9462], ["Zr", 0.653, 0.9395, 0.9399], ["O", 0.2889, 0.0524, 0.0726], ["N", 0.2313, 0.6679, 0.2889], ["O", 0.5176, 0.4074, 0.4384], ["N", 0.4847, 0.3246, 0.6672], ["Zr", 0.5939, 0.6666, 0.8927], ["O", 0.6201, 0.9395, 0.2056], ["Zr", 0.3971, 0.7335, 0.6501], ["Zr", 0.4059, 0.9345, 0.2014], ["Zr", 0.316, 0.3452, 0.6136], ["Al", 0.6397, 0.7874, 0.2055], ["N", 0.4439, 0.6534, 0.4688], ["O", 0.9303, 0.3368, 0.3344], ["O", 0.8895, 0.855, 0.5214], ["O", 0.5251, 0.0674, 0.6682], ["Zr", 0.0674, 0.6527, 0.1861], ["O", 0.3018, 0.8168, 0.0566], ["O", 0.9228, 0.5971, 0.6154], ["Zr", 0.3509, 0.9107, 0.8993], ["Zr", 0.5849, 0.5452, 0.3688], ["O", 0.9119, 0.5663, 0.3383]]}, "run_times": ["r²SCAN and HSE06 on the channel's crystal in our DFT code (4 atoms): 11 s on 16 vCPUs (Intel Xeon).", "melt, quench and vibrations of the glass with PET-MAD, 6 runs (105 atoms): 1,179 to 2,514 s each on 4 vCPUs (AMD EPYC, Intel Xeon).", "r²SCAN relaxation of the glass in our DFT code, 6 runs (105 atoms): 302 to 735 s each on 16 vCPUs (AMD EPYC, Intel Xeon).", "levels of the glass in our DFT code, once with HSE06 and twice with dielectric-dependent PBE0, 6 runs (105 atoms): 229 to 578 s each on 16 vCPUs (AMD EPYC, Intel Xeon).", "melt and quench of the insulator on the channel with PET-MAD, 10 runs (284 atoms): 726 to 1,392 s each on 16 vCPUs (AMD EPYC, Intel Xeon).", "r²SCAN relaxation of the stack in our DFT code, 10 runs (374 atoms): 342 to 961 s each on 16 vCPUs (AMD EPYC, Intel Xeon)."]}